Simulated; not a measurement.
{"formula": "TeClF3", "space_group": "P4_1", "property": "relaxed structure and formation energy", "method": {"name": "r²SCAN+rVV10", "program": "our DFT code", "known_error": "On crystals of molecules or chains in our tests, it missed measured formation enthalpies by 0.07 eV per atom and volumes by 3% on average; but in 131 F-rich crystals, r²SCAN+rVV10, mostly without a U, made every volume smaller than the measured one, by 6% on average. Its competing phases and elements may have used any of our builds. Put on one zero, their energies agreed within 0.13 meV per atom in nine of ten, but about one magnetic run in fifty ended in another state."}, "notes": ["DFT took every step of the relaxation. No distortion of lower symmetry was looked for, except any that an order of spins or orbitals brings, so the crystal may be unstable against one.", "The values with spin–orbit coupling rest on a further run, with no atom moved. All the others leave it out. In our tests on six compounds, our DFT code and VASP differed by 0.01 eV per atom on average in the coupling's effect on the formation energy.", "The hull is built from a list of measured and predicted phases of these elements, in the same method. Most of those were relaxed by a learned potential and then loosely by DFT, which in a few left the potential's cell as it was.", "The cohesive energy is relative to free atoms, and not to free molecules.", "A label such as F1 counts that element's sites, in the structure's order.", "In a crystal of molecules, the gap in r²SCAN+rVV10 was typically 35 to 45% narrower than by G₀W₀ in our tests.", "With spin–orbit coupling a gap in r²SCAN+rVV10 is usually too narrow, so it needn't be nearer the real one than the gap without."], "caution": "Some of these results are doubtful; see the notes after them.", "structure": {"cell": {"a": 5.721, "c": 13.331}, "sites": [["Te", "4a", 0.1753, 0.2822, 0], ["Cl", "4a", 0.1521, 0.6298, 0.0883], ["F", "4a", -0.0185, 0.8703, 0.6208], ["F", "4a", 0.1344, 0.6932, 0.4583], ["F", "4a", 0.24, 0.469, 0.8799]], "relaxed_in": "r²SCAN+rVV10", "before_relaxation": {"source": "a calculated one from the Alexandria database", "space_group": "P4_1", "cell": {"a": 6.542, "c": 11.386}, "sites": [["Te", "4a", 0.1597, 0.3255, 0], ["Cl", "4a", 0.1082, 0.6214, 0.1101], ["F", "4a", 0.0341, 0.8296, 0.6143], ["F", "4a", 0.0827, 0.6309, 0.413], ["F", "4a", 0.2952, 0.4933, 0.8753]]}}, "values": {"formation_energy_eV_per_atom": -1.854, "energy_above_hull_meV_per_atom": 50, "cohesive_energy_eV_per_atom": 3.15, "band_gap_eV": 4.09, "gap_is_direct": false, "least_direct_gap_eV": 4.32, "density_g_per_cm3": 3.35, "volume_Å3_per_atom": 21.81, "magnetic_order": "none", "formation_energy_with_spin_orbit_eV_per_atom": -1.841, "band_gap_with_spin_orbit_eV": 3.9, "least_direct_gap_with_spin_orbit_eV": 4.14, "dimensions_of_bonding": 0, "is_polar": true, "nearest_neighbours_Å": {"Te–F": 1.86, "Te–Cl": 2.31}, "neighbours": {"Te": "3 F (1 at 1.86, 1 at 1.96 and 1 at 2.04 Å) and 1 Cl at 2.31 Å", "Cl": "1 Te at 2.31 Å", "F1": "1 Te at 2.04 Å", "F2": "1 Te at 1.86 Å", "F3": "1 Te at 1.96 Å"}, "lowest_mixture_of_other_formulas": [{"formula": "TeF4", "space_group": "P2_12_12_1", "share_of_atoms": 0.75, "formation_energy_eV_per_atom": -2.272, "structure_is_from": "the Materials Project"}, {"formula": "TeCl4", "space_group": "C2/c", "share_of_atoms": 0.25, "formation_energy_eV_per_atom": -0.803, "structure_is_from": "the Materials Project"}], "energy_above_that_mixture_meV_per_atom": 50}, "notes_on_the_results": {"notes": ["The crystal's relaxation moved far from the starting structure.", "The strongest bonds, judged by their lengths, form separate TeClF₃ groups, and the shortest contact between those is Te–F at 2.45 Å.", "Started from a learned potential's guess instead, DFT relaxes the crystal into another form, which isn't clearly lower.", "The formation energy is relative to trigonal Te, Cl₂ molecules and F₂ molecules.", "Another structure of this formula, one from Alexandria in space group P4_1 too, whose strongest bonds, judged by their lengths, form chains, lies 2 meV per atom below the crystal, which counts as a tie, and has nearly the same volume.", "No moments survive from a start with parallel spins.", "The band gap is indirect, from Γ to a point near k = (0.26, 0.32, 0). The least direct gap lies at a point near k = (0.12, 0.12, 0). Here k is in the reciprocal axes of the conventional cell."]}, "run_times": {"relaxation_and_ground_state": ["The learned potential PET-MAD, first guess at the structure, which DFT may not use (20 atoms): 12 s on 4 vCPUs (AMD EPYC).", "Our DFT code, r²SCAN+rVV10 single point, 3 runs (20 atoms): from 17 s (16 k-points) to 25 s (18 k-points, spin-polarised) on 4 vCPUs, summing to 65 s.", "Our DFT code, r²SCAN+rVV10 relaxation, 7 runs (20 atoms): from 11 s (16 k-points, 2 steps) to 57 s (18 k-points, 15 steps) on 4 vCPUs, summing to 4.2 min.", "Our DFT code, r²SCAN+rVV10 single point with band energies, 3 runs (20 atoms, 36 k-points): from 16 s (bands at 29 k-points) to 36 s (bands at 23 k-points) on 4 vCPUs, summing to 77 s.", "Our DFT code, r²SCAN+rVV10+SOC single point with band energies, 2 runs (20 atoms, 16 k-points): 3 s (bands at 12 k-points) and 3 s (with a search for the band edges over many further k-points) on one H100 GPU.", "Together these used 27 vCPU-minutes and 6 s of an H100."]}}